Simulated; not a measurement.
{"formula": "Cu2HgSiS4", "space_group": "I-42m", "property": "Bader charges", "method": {"name": "r²SCAN, with Bader's analysis of the density", "program": "our DFT code", "known_error": "In our tests on over 100 crystals, our DFT code's and VASP's mean charges of an element differed by 0.01 e in the median, and by about 0.3 e at most, in perchlorates, where our DFT code's match a calculation with all the electrons."}, "notes": ["A Bader charge is not an oxidation state: in a salt it's usually smaller, and in an alloy it also counts how the atoms share the space.", "Our own script averages the atoms' charges, and gives any maximum of the density on a bond between two like atoms of a non-metal or metalloid to those atoms.", "The values leave out spin–orbit coupling.", "The remaining notes are on the crystal's structure and ground state.", "r²SCAN puts Cu's and Ag's filled d levels too high, so such a compound's gap is typically 0.6 to 1.1 eV too narrow, and can close."], "values": {"mean_charges_e": {"Cu": 0.54, "Hg": 0.61, "Si": 2.62, "S": -1.08}, "mean_basin_volumes_Å3": {"Cu": 13.7, "Hg": 23.1, "Si": 6.2, "S": 24.2}}, "structure": {"cell": {"a": 5.467, "c": 10.275}, "sites": [["Cu", "4d", 0, 0.5, 0.25], ["Hg", "2a", 0, 0, 0], ["Si", "2b", 0, 0, 0.5], ["S", "8i", 0.2167, 0.2167, 0.3692]], "relaxed_in": "r²SCAN", "starting_structure": "a calculated one from the Alexandria database"}, "ground_state": {"method": "r²SCAN", "program": "our DFT code", "energy_above_hull_meV_per_atom": 0, "magnetic_order": "none"}, "run_times": {"this_property": ["Our DFT code, r²SCAN single point with Bader charges (8 atoms, 245 k-points): 14 s on 4 vCPUs (AMD EPYC)."]}}